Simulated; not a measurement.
{"formula": "In2Nb3S6", "space_group": "R32", "property": "electric field gradients and quadrupole couplings", "method": {"name": "r²SCAN+rVV10", "program": "dft", "known_error": "In our tests on 74 crystals, 83 quadrupole couplings of various elements lay typically 10% from the measured ones, and within 25% four times in five, though small ones can be far off."}, "notes": ["The gradients are for atoms at rest. Vzz is the tensor's principal value of largest size. A coupling is the size of eQVzz/h, for the isotope's tabulated quadrupole moment Q (Stone, IAEA, INDC(NDS)-0833, 2021). A site's number counts its element's sites in the structure's order.", "Spin–orbit coupling is left out, which can move the gradients at and beside In. In our tests it moved some heavy elements' by next to nothing, and Bi's in Bi₂Se₃ by over half."], "caution": "Some of these results are doubtful; see the notes after them.", "structure": {"cell": {"a": 5.806, "c": 24.327}, "sites": [["In", "6c", 0, 0, 0.1498], ["Nb", "3a", 0, 0, 0], ["Nb", "6c", 0, 0, 0.3331], ["S", "18f", 0.0009, 0.3356, 0.0639]], "relaxed_in": "r²SCAN+rVV10", "starting_structure": "a calculated one, made by putting other elements into a structure from the Materials Project or the Crystallography Open Database and relaxing it with the learned potential PET-OMat"}, "values": {"sites": {"In": {"Vzz_1e21_V_per_m2": -3.52, "asymmetry": 0.0, "Vzz_axis": "along c", "isotope": "115In", "quadrupole_coupling_size_MHz": 65.7, "highest_NQR_line_MHz": 11.0}, "Nb1": {"Vzz_1e21_V_per_m2": -4.08, "asymmetry": 0.0, "isotope": "93Nb", "quadrupole_coupling_size_MHz": 31.5, "highest_NQR_line_MHz": 5.26}, "Nb2": {"Vzz_1e21_V_per_m2": -2.89, "asymmetry": 0.0, "isotope": "93Nb", "quadrupole_coupling_size_MHz": 22.3, "highest_NQR_line_MHz": 3.72}, "S": {"Vzz_1e21_V_per_m2": 1.98, "asymmetry": 0.78, "isotope": "33S", "quadrupole_coupling_size_MHz": 3.32, "highest_NQR_line_MHz": 1.82}}}, "ground_state": {"method": "r²SCAN+rVV10", "program": "dft", "energy_above_hull_meV_per_atom": 18, "magnetic_order": "none"}, "notes_on_the_results": {"notes": ["By Löwdin's projections, In's p orbital along the axis of Vzz holds 0.41 electrons, and the two across it 0.38 each on average. These counts move charge from anions to cations, so they compare only between sites with like neighbours, and to about 0.03 electron. In our tests an imbalance of under 0.2 electron followed the gradient poorly.", "At Nb1, Nb2 and S, a coarser mesh of k-points may change the gradient by up to a quarter, or by 0.04 × 10²¹ V/m² where it is small."]}, "run_times": {"this_property": ["r²SCAN+rVV10 single point with electric field gradients, 2 runs (11 atoms): 11 s (392 k-points) and 16 s (864 k-points) on 16 vCPUs.", "r²SCAN+rVV10 single point (11 atoms, 392 k-points): 13 s on 16 vCPUs (AMD EPYC).", "Together these used 11 vCPU-minutes."]}}